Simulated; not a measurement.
{"formula": "WO3", "space_group": "P2_1/c", "property": "a dopant's or impurity's charge states, levels and formation energy", "of": {"defect": "La on W's site"}, "series": ["Guests on W's site in WO3 (P2_1/c)", "La on W's site in different crystals"], "results": {"r²SCAN": {"method": {"name": "r²SCAN supercell at one k-point, searched from several starting structures in PBEsol, corrected for its size, and set against HSE06's band edges", "program": "VASP 6.6.1 for the supercells and the alignment of the band edges, and our DFT code for the host's permittivities, gap in HSE06 and competing phases, with our own scripts for the search, the relaxations and the size correction", "known_error": "As it's run here, against 16 measured levels of s and p elements on a site (12 in Si or Ge), this method was 0.09 eV off on average, or 7% of the gap (34% at worst), where guessing mid-gap is 31% off. That passed our mark. It gave no value for 2 more. The tests of the method as it's run here weren't blind: the calculation, and our rules for which values count, were refined after results on those cases had been seen, though nothing was fitted to them. Formation energies were checked only for 8 interstitial 3d metals in Si, and were 0.43 eV (16%) from measured ones on average, and mostly too low.", "formation_energies": "They are VASP's, and aren't shifted to our DFT code's, since no repeat in that code gave one. Only one of the host's elements is set by our DFT code's formation energy of the host. VASP's PAW files here are lighter, and on 247 binary compounds such files' formation energies differed from our DFT code's by 2% on average, but by up to 0.6 eV an ion in oxides."}, "values": {"stable_charges": null, "transition_levels": null, "formation_energy_with_fermi_level_at_valence_band_top_eV": null, "formation_energy_with_fermi_level_in_mid_gap_eV": null}}, "HSE06": {"method": {"name": "HSE06 supercell at one k-point, with the atoms relaxed from where r²SCAN left them after a search in PBEsol, and corrected for its size", "program": "Our DFT code, after the semilocal runs in VASP 6.6.1, with our own scripts for the search, the relaxations and the size correction", "known_error": "As it's run here, against 18 measured levels of s and p elements on a site (13 in Si or Ge), this method was 0.08 eV off on average, or 9% of the gap (36% at worst), and mostly too high, where guessing mid-gap is 32% off. That passed our mark. The tests of the method as it's run here weren't blind: the calculation, and our rules for which values count, were refined after results on those cases had been seen, though nothing was fitted to them."}, "values": {"stable_charges": null, "transition_levels": null}}, "DD-RSH-CAM": {"method": {"name": "DD-RSH-CAM supercell at one k-point, with the atoms relaxed from where r²SCAN left them after a search in PBEsol, and corrected for its size", "program": "Our DFT code, after the semilocal runs in VASP 6.6.1, with our own scripts for the search, the relaxations and the size correction", "known_error": "As it's run here, against 16 measured levels of s and p elements on a site (13 in Si or Ge), this method was 0.10 eV off on average, or 10% of the gap (42% at worst), and mostly too high, where guessing mid-gap is 31% off. That passed our mark. It gave no value for 2 more. The tests of the method as it's run here weren't blind: the calculation, and our rules for which values count, were refined after results on those cases had been seen, though nothing was fitted to them."}, "values": {"stable_charges": null, "transition_levels": null}}}, "explaining_quantities": {"about": "These are for the first supercell, and the charges that came out stable, except those whose energy is only an estimate. Each functional relaxes from the last one's structure, and stops once it's predicted to gain under 8 meV more (16 in r²SCAN, after its first step), so distances may be a few hundredths of an Å off its own minimum, or still the last one's. One k-point can split bonds that should be equal, by as much as 6% for a soft centre in a narrow gap, and so a splitting of that size doesn't show a real distortion. A guest's move off its site may be false too. Orbitals are Kohn–Sham ones at the supercell's one k-point, which misses the band edges, and count from that functional's own valence-band top with no correction for the cell's charge, so they aren't transition levels. The nearest atoms needn't all be bonded.", "host_band_edges_on_r²SCAN's_structure_with_the_mean_potentials_aligned": {"r²SCAN": {"valence_band_top_eV": 0.0, "conduction_band_bottom_eV": 2.1}, "HSE06": {"valence_band_top_eV": -0.67, "conduction_band_bottom_eV": 2.43}}, "r²SCAN": {"moments_and_shares": "within VASP's atomic spheres", "nearest_atoms_of_the_replaced_atom_Å": {"O": [1.76, 1.82, 1.99, 2.02, 2.18]}, "by_charge": {"+3": {"is_settled": false, "nearest_atoms_Å": {"O": [2.18, 2.34, 2.37, 2.41, 2.43, 2.66]}, "guest_off_its_site_Å": 0.4, "largest_move_of_a_host_atom_Å": 2.0, "the_cell's_moment_μB": 0, "highest_filled_orbital": {"eV": 0.18, "percent_on_the_guest": 0}, "lowest_empty_orbital": {"eV": 2.61, "percent_on_the_guest": 0}}, "+1": {"is_settled": false, "nearest_atoms_Å": {"O": [2.29, 2.31, 2.33, 2.42, 2.45, 2.6]}, "guest_off_its_site_Å": 0.78, "largest_move_of_a_host_atom_Å": 2.48, "the_cell's_moment_μB": 0, "highest_filled_orbital": {"eV": 0.19, "percent_on_the_guest": 3}, "lowest_empty_orbital": {"eV": 2.5, "percent_on_the_guest": 0}}, "-1": {"is_settled": false, "nearest_atoms_Å": {"O": [2.25, 2.26, 2.36, 2.4, 2.4, 2.4]}, "guest_off_its_site_Å": 0.52, "largest_move_of_a_host_atom_Å": 1.25, "the_cell's_moment_μB": 0, "highest_filled_orbital": {"eV": 0.15, "percent_on_the_guest": 1}, "lowest_empty_orbital": {"eV": 2.38, "percent_on_the_guest": 0}}, "-3": {"is_settled": false, "nearest_atoms_Å": {"O": [2.22, 2.25, 2.27, 2.31, 2.33, 2.52]}, "guest_off_its_site_Å": 0.15, "largest_move_of_a_host_atom_Å": 0.65, "the_cell's_moment_μB": 0, "highest_filled_orbital": {"eV": -0.04, "percent_on_the_guest": 2}, "lowest_empty_orbital": {"eV": 2.35, "percent_on_the_guest": 0}}}}, "HSE06": {"moments_and_shares": "Hirshfeld's and Voronoi's, in our DFT code", "nearest_atoms_of_the_replaced_atom_Å": {"O": [1.74, 1.8, 1.98, 2.01, 2.18]}, "by_charge": {"+3": {"is_settled": false, "nearest_atoms_Å": {"O": [2.19, 2.35, 2.35, 2.4, 2.41, 2.66]}, "guest_off_its_site_Å": 0.37, "the_cell's_moment_μB": 0, "highest_filled_orbital": {"eV": 0.16, "percent_on_the_guest": 0}, "lowest_empty_orbital": {"eV": 3.68, "percent_on_the_guest": 0}}, "+1": {"is_settled": false, "nearest_atoms_Å": {"O": [2.29, 2.31, 2.34, 2.4, 2.43, 2.61]}, "guest_off_its_site_Å": 0.75, "largest_move_of_a_host_atom_Å": 2.56, "the_cell's_moment_μB": 0, "highest_filled_orbital": {"eV": 0.26, "percent_on_the_guest": 2}, "lowest_empty_orbital": {"eV": 3.61, "percent_on_the_guest": 0}}, "-1": {"is_settled": false, "nearest_atoms_Å": {"O": [2.24, 2.26, 2.35, 2.38, 2.39, 2.41]}, "guest_off_its_site_Å": 0.5, "largest_move_of_a_host_atom_Å": 1.29, "the_cell's_moment_μB": 0, "highest_filled_orbital": {"eV": 0.04, "percent_on_the_guest": 1}, "lowest_empty_orbital": {"eV": 3.47, "percent_on_the_guest": 0}}, "-3": {"is_settled": false, "nearest_atoms_Å": {"O": [2.21, 2.24, 2.27, 2.3, 2.32, 2.5]}, "guest_off_its_site_Å": 0.16, "largest_move_of_a_host_atom_Å": 0.67, "the_cell's_moment_μB": 0, "highest_filled_orbital": {"eV": -0.11, "percent_on_the_guest": 2}, "lowest_empty_orbital": {"percent_on_the_guest": 0}}}}, "DD-RSH-CAM": {"moments_and_shares": "Hirshfeld's and Voronoi's, in our DFT code", "nearest_atoms_of_the_replaced_atom_Å": {"O": [1.73, 1.79, 1.8, 1.97, 1.99]}, "by_charge": {"+3": {"is_settled": false, "nearest_atoms_Å": {"O": [2.2, 2.32, 2.35, 2.38, 2.38, 2.69]}, "guest_off_its_site_Å": 0.36, "largest_move_of_a_host_atom_Å": 2.12, "the_cell's_moment_μB": 0, "highest_filled_orbital": {"eV": 0.07, "percent_on_the_guest": 0}, "lowest_empty_orbital": {"eV": 4.47, "percent_on_the_guest": 0}}, "+1": {"is_settled": false, "nearest_atoms_Å": {"O": [2.29, 2.31, 2.32, 2.39, 2.42, 2.62]}, "guest_off_its_site_Å": 0.73, "largest_move_of_a_host_atom_Å": 2.67, "the_cell's_moment_μB": 0, "highest_filled_orbital": {"eV": 0.09, "percent_on_the_guest": 2}, "lowest_empty_orbital": {"eV": 4.39, "percent_on_the_guest": 0}}, "-1": {"is_settled": false, "nearest_atoms_Å": {"O": [2.23, 2.25, 2.34, 2.37, 2.38, 2.42]}, "guest_off_its_site_Å": 0.49, "largest_move_of_a_host_atom_Å": 1.34, "the_cell's_moment_μB": 0, "highest_filled_orbital": {"eV": -0.13, "percent_on_the_guest": 1}, "lowest_empty_orbital": {"eV": 4.21, "percent_on_the_guest": 0}}, "-3": {"is_settled": false, "nearest_atoms_Å": {"O": [2.2, 2.23, 2.26, 2.29, 2.31, 2.5]}, "guest_off_its_site_Å": 0.18, "largest_move_of_a_host_atom_Å": 0.71, "the_cell's_moment_μB": 0, "highest_filled_orbital": {"eV": -0.25, "percent_on_the_guest": 1}, "lowest_empty_orbital": {"eV": 4.12, "percent_on_the_guest": 0}}}}}, "structure": {"host": {"relaxed_in": "r²SCAN", "relaxed_by": "our DFT code", "cell": {"a": 5.285, "b": 5.195, "c": 7.74, "beta": 91.36}, "sites": [["W", "4e", 0.2458, 0.2352, 0.2141], ["O", "4e", 0.0393, 0.5369, 0.2825], ["O", "4e", 0.2482, 0.1853, 0.494], ["O", "4e", 0.469, 0.5314, 0.7175]], "starting_structure": "a calculated one from the Materials Project"}, "defect_in_r²SCAN": {"supercell_vectors_Å": [[0.0, -10.39, 0.0], [10.571, 0.0, 0.012], [5.093, -5.195, 7.743]], "the_16_nearest_atoms_from_the_guest_by_charge_Å": {"+3, not settled": [["O", 1.83, -1.19, -0.05], ["O", -2.24, -0.7, 0.06], ["O", 0.11, -0.21, 2.36], ["O", -0.78, 2.25, 0.37], ["O", 1.77, 1.46, 0.81], ["O", -0.67, 2.34, -1.06], ["O", -0.79, -1.06, -2.9], ["O", -0.66, -3.09, 0.59], ["O", 1.75, -0.89, -2.97], ["O", -2.07, 2.51, -1.45], ["W", -2.4, -2.57, 0.79], ["O", -3.64, -1.08, 0.16], ["O", -3.43, 1.53, 0.8], ["W", 2.97, -2.36, 0.64], ["W", 0.36, 0.27, -3.84], ["O", -2.39, -2.76, -1.45]], "+1, not settled": [["O", -0.53, 0.32, -2.21], ["O", -1.99, 1.03, 0.57], ["O", 0.61, -2.21, -0.43], ["O", -1.92, -1.45, -0.31], ["O", -0.16, -1.05, 2.21], ["O", 1.27, -1.14, 1.96], ["O", 0.5, 2.84, -0.03], ["O", 3.01, 0.82, 0.16], ["O", 2.01, 1.89, -1.94], ["W", 2.28, 2.49, 0.27], ["O", 1.69, -2.53, 1.95], ["O", 3.2, -1.71, -0.23], ["W", 1.96, -3.29, -0.06], ["O", 0.58, 1.07, 3.65], ["O", 1.06, -1.52, -3.39], ["W", -0.68, -0.28, -3.86]], "-1, not settled": [["O", -2.12, -0.7, -0.28], ["O", 1.54, 1.54, 0.62], ["O", -0.26, 0.9, -2.16], ["O", -0.4, -0.03, 2.36], ["O", -1.28, 1.99, 0.37], ["O", 1.26, -1.71, -1.12], ["O", 2.09, -1.77, 1.98], ["O", 3.33, -0.64, -0.1], ["O", -1.32, -3.19, 0.28], ["W", 2.48, -2.42, 0.36], ["W", -3.09, -2.07, 0.36], ["O", 2.28, -2.44, -1.86], ["O", -1.3, -1.07, -3.49], ["W", 2.27, 3.14, 0.4], ["O", 2.24, 2.66, -1.79], ["O", 1.33, -0.59, -3.66]], "-3, not settled": [["O", 0.08, 0.76, -2.09], ["O", -1.87, -1.24, -0.15], ["O", 1.24, -1.9, -0.18], ["O", -1.12, 1.8, 0.92], ["O", 1.86, 1.04, 0.95], ["O", -0.03, -0.63, 2.44], ["O", -2.43, 2.12, -1.58], ["O", -1.0, -1.49, -3.16], ["O", 2.62, 2.12, -1.57], ["O", 1.14, 3.54, 0.12], ["O", 1.58, -1.18, -3.17], ["W", -2.51, -2.73, 0.62], ["W", -2.72, 2.52, 0.66], ["W", 2.8, 2.5, 0.67], ["W", 0.11, 0.16, -3.81], ["W", 2.59, -2.76, 0.62]]}}}, "notes": {"on all the methods": ["Charges from +3 to −3 were calculated, in a supercell of 64 atoms whose images lie 10.4 Å apart. There, at one mean-value k-point, away from Γ, VASP relaxed 81 defect structures with PBEsol, and then, with r²SCAN, the best at each charge that the defect held. A relaxation stops, often at its first step in the second functional, once it is predicted to gain under 4 meV more in the first or 8 meV in the second (16 after its first step), and that gain is counted. One that runs out of steps may have up to 50 meV left. The size correction (after Kumagai and Oba) uses a static permittivity of 10 to 61 by axis.", "This La has no valence electron left to give once the defect's charge is −3, so at −1, +1 and +3 the further holes are on the host's atoms.", "Only the nearest neighbours are listed, so longer bonds may be left out.", "Every value leaves out spin–orbit coupling, which in r²SCAN narrows the host's gap by 0.05 eV (2%).", "The host was relaxed with its symmetry kept. On a coarser k-mesh that both codes took, VASP's gap with the supercell's PAW files differs from our DFT code's in HSE06 by −0.182 eV (−5.9%), and in DD-RSH-CAM by −0.275 eV (−7.0%). The conduction-band bottom is set by our DFT code's gap, so depths below it from VASP's cells would change by as much against VASP's own.", "DD-RSH-CAM's share of exact exchange comes from the electronic permittivity in r²SCAN, and wasn't made self-consistent. Fitted to the screening in the random-phase approximation on r²SCAN's bands, its inverse range is 1.33 Å⁻¹.", "The search can miss a lower structure. In the quickest 59 settled defects of a random sample, twelve further random starting structures at each charge that they held lowered the least energy at some Fermi level by over 0.1 eV in 8, in r²SCAN's first supercell, and by up to 1.3 eV (26% of that gap). This record's search had no such random structures.", "To scale any error here, 0.1 eV is 3.2% of this crystal's gap in HSE06. The tests and other runs of ours that the methods' notes cite mostly used earlier builds of the programs."], "on r²SCAN": ["The band edges are HSE06's, by our DFT code, 3.1 eV apart, with the top placed by VASP. Aligned by the mean electrostatic potential, HSE06's valence-band top lies 0.67 eV below r²SCAN's, and its conduction-band bottom 0.33 eV above r²SCAN's, whose gap is 2.10 eV with the supercell's settings. Unless it is said below, a deep level stays put while those edges move, so its depth changes by that edge's shift.", "The defect's levels aren't settled, since at a charge of +2 a rearrangement reached the far half of the cell. Started from the same rearrangement, the perfect supercell gains nothing that matters in PBEsol, so the rearrangement is the defect's own, and reaches too far for this cell.", "The study goes on without counting those runs of the defect, so none of the numbers below is settled. It takes more than one electron at once (negative U), and there the charge +2 lies 0.22 eV higher. (+1/−1) lies 1.53 eV above the valence-band top and 1.57 eV below the conduction-band bottom. It takes more than one electron at once (negative U), and there the charge 0 lies 0.33 eV higher. (−1/−3) lies 1.63 eV above the valence-band top and 1.47 eV below the conduction-band bottom. It takes more than one electron at once (negative U), and there the charge −2 lies 0.25 eV higher.", "At a charge of −3, it has 6 O at 2.22 to 2.52 Å, where W had 6 O at 1.75 to 2.18 Å. At a charge of −1, it has 6 O at 2.25 to 2.40 Å, where W had 6 O at 1.75 to 2.18 Å, and lies 0.5 Å off the site, and one O atom has moved 1.2 Å away from the defect's site, and two O have formed a bond of 1.46 Å. At a charge of +1, it has 6 O at 2.29 to 2.60 Å, where W had 6 O at 1.75 to 2.18 Å, and lies 0.8 Å off the site, and one O atom has moved 2.5 Å off its site, and two O have formed a bond of 1.45 Å. At a charge of +3, it has 6 O at 2.18 to 2.66 Å, where W had 6 O at 1.75 to 2.18 Å, and lies 0.4 Å off the site, and one O atom has moved 2.0 Å off its site, and two O have formed a bond of 1.44 Å.", "At a charge of −2 the defect can capture an electron from the conduction-band bottom, which frees 1.72 eV. Its luminescence isn't settled, since its levels aren't, so these numbers are only for information. The atoms then move, by 4.3 amu^½ Å in mass-weighted distance, and give 1.60 eV to phonons, so the emission peaks at 0.12 eV. Of that relaxation, 0.37 eV is the correction for the cell's size, mostly for the ions' polarisation beyond it. The motion and its forces are only those within the cell. By the forces that set off that motion, the phonons' mean energy is 58 meV, and so the Huang–Rhys factor is 28. That makes the band 0.72 eV wide at half its height in the cold, and 0.80 eV at 300 K. The two states' parabolas cross 0.00 eV up, which is the classical barrier to capture without light. Any error in HSE06's gap passes into these energies. This capture is at the level (−2/−3), 1.38 eV above the valence-band top and 1.72 eV below the conduction-band bottom. That isn't among the levels above, since the state at a charge of −2 misses being stable by 0.25 eV where it comes nearest. In that state, with one unpaired electron and 85% of the atoms' spin on two O, it has 6 O at 2.24 to 2.56 Å, where W had 6 O at 1.75 to 2.18 Å, and lies 0.3 Å off the site, and one O atom has moved 0.9 Å away from the defect's site.", "At a charge of +3, +2, +1 and −1 at least one starting structure didn't settle, or moved atoms too far out for this cell, and is left out. Where La has a partly filled d or f shell, its levels are less sure, since r²SCAN misplaces such a shell.", "These further numbers aren't settled. Another state at a charge of +2 isn't counted, since a rearrangement reached the far half of the cell. If it is counted, then by r²SCAN's own states, at +3, +2, +1, 0, −1, −2 and −3, (+3/+2) lies 0.97 eV above the valence-band top, and (+2/+1) lies 1.15 eV above the valence-band top.", "The chemical potentials rest on energies at 0 K in r²SCAN, by our DFT code, of the elements, the host and any competing phases, each relaxed within its symmetry and searched for lower magnetic states in small cells. Those phases were picked from lists of known and predicted crystals by earlier calculations and learned potentials' estimates, so one may have been missed. Unmeasured cells that seem to be only the host with a little of the guest weren't counted."], "on HSE06": ["The defect's levels aren't settled, since at a charge of +2 a rearrangement reached the far half of the cell. Started from the same rearrangement, the perfect supercell gains nothing that matters in PBEsol, so the rearrangement is the defect's own, and reaches too far for this cell. The study goes on without counting those runs of the defect, so none of the numbers below is settled.", "Our DFT code then relaxed the perfect cell and eight of the defect's structures in HSE06, on the same lattice. The perfect cell's atoms moved by up to 0.07 Å, which gained 0.30 eV, and the defect's structures were given the same moves beforehand. The valence-band top and the gap of 3.17 eV are HSE06's by our DFT code for the crystal's own cell, whose atoms were relaxed likewise, but on a k-mesh and with its symmetry kept. That widened the gap by 0.06 eV.", "At each structure's end our DFT code searched for a lower electronic state, with the net spin free. The atoms were held in that search, so it can miss a state that is lower only once they have moved. For the states that count it found none more than 0.03 eV lower.", "It takes more than one electron at once (negative U), and there the charge +2 lies 0.23 eV higher. (+1/−1) lies 1.63 eV above the valence-band top and 1.54 eV below the conduction-band bottom. It takes more than one electron at once (negative U), and there the charge 0 lies 0.31 eV higher. (−1/−3) lies 1.68 eV above the valence-band top and 1.49 eV below the conduction-band bottom. It takes more than one electron at once (negative U), and there the charge −2 lies 0.33 eV higher.", "At a charge of −3, it has 6 O at 2.21 to 2.50 Å, where W had 6 O at 1.74 to 2.18 Å. At a charge of −1, it has 6 O at 2.24 to 2.41 Å, where W had 6 O at 1.74 to 2.18 Å, and lies 0.5 Å off the site, and one O atom has moved 1.3 Å away from the defect's site, and two O have formed a bond of 1.44 Å. At a charge of +1, it has 6 O at 2.29 to 2.61 Å, where W had 6 O at 1.74 to 2.18 Å, and lies 0.7 Å off the site, and one O atom has moved 2.6 Å off its site, and two O have formed a bond of 1.40 Å. At a charge of +3, it has 6 O at 2.19 to 2.66 Å, where W had 6 O at 1.74 to 2.18 Å, and lies 0.4 Å off the site, and one O atom has moved 2.0 Å off its site, and two O have formed a bond of 1.40 Å.", "The defect's own relaxation in HSE06 gained 0.13 eV at +3, 0.11 eV at +2, 0.34 eV at +1, 0.11 eV at 0, 0.09 eV at −1, 0.06 eV at −2 and 0.06 eV at −3.", "Its luminescence isn't settled, since with the atoms held the charge of +2 didn't stay on the defect, so these numbers are only for information. An atom moves by 1.5 Å or more, even to the nearest copy of the final structure. By the forces that set off that motion, the phonons' mean energy is 21 meV, and so the Huang–Rhys factor is 99. The two states' parabolas cross 0.01 eV up, which is the classical barrier to capture without light. Any error in HSE06's gap passes into these energies. That isn't among the levels above, since the state at a charge of +2 misses being stable by 0.23 eV where it comes nearest. In that state, with one unpaired electron and 91% of the atoms' spin on two O, it has 6 O at 2.21 to 2.63 Å, where W had 6 O at 1.74 to 2.18 Å, and lies 0.3 Å off the site, and 2 O atoms have moved 1.0 to 1.1 Å away from the defect's site, and two O have formed a bond of 1.30 Å.", "At a charge of +3, +2, +1 and −1 at least one starting structure didn't settle, or moved atoms too far out for this cell, and is left out. Where La has a partly filled d or f shell, its levels are less sure, since its starting structures and spins come from semilocal functionals, and a hybrid too can misplace such a shell.", "These further numbers aren't settled. Another state at a charge of +2 isn't counted, since a rearrangement reached the far half of the cell before the hybrid's own relaxation. If it is counted, then by HSE06's own states, at +3, +2, +1, 0, −1, −2 and −3, (+3/+2) lies 1.20 eV above the valence-band top, and (+2/+1) lies 1.24 eV above the valence-band top."], "on DD-RSH-CAM": ["The defect's levels aren't settled, since at a charge of +2 a rearrangement reached the far half of the cell. Started from the same rearrangement, the perfect supercell gains nothing that matters in PBEsol, so the rearrangement is the defect's own, and reaches too far for this cell. The study goes on without counting those runs of the defect, so none of the numbers below is settled.", "Our DFT code then relaxed the perfect cell and eight of the defect's structures in DD-RSH-CAM, on the same lattice. The perfect cell's atoms moved by up to 0.16 Å, which gained 1.24 eV, and the defect's structures were given the same moves beforehand. The valence-band top and the gap of 3.86 eV are DD-RSH-CAM's by our DFT code for the crystal's own cell, whose atoms were relaxed likewise, but on a k-mesh and with its symmetry kept. That narrowed the gap by 0.04 eV. DD-RSH-CAM's share of exact exchange falls from 100% at short range to 19% at long range, which is the inverse of the crystal's electronic permittivity, and is half way between at 0.4 Å. Where a band edge is made of d levels whose shell isn't full, DD-RSH-CAM's gap can be far too wide: by 1 to 3 eV in the monoxides from MnO to NiO (Liu et al., 2020, J. Phys.: Condens. Matter 32, 015502). In our tests it is 0.7 eV too wide in TiO₂, whose shell is empty, and in LiCoO₂, whose cobalt has no moment, it is 6.5 eV where HSE06 gives 4.2.", "At each structure's end our DFT code searched for a lower electronic state, with the net spin free. The atoms were held in that search, so it can miss a state that is lower only once they have moved. For the states that count it found none more than 0.03 eV lower.", "It takes more than one electron at once, but there the charge +2 lies 0.09 eV higher, so near that a negative U isn't shown. (+1/−1) lies 2.16 eV above the valence-band top and 1.70 eV below the conduction-band bottom. It takes more than one electron at once (negative U), and there the charge 0 lies 0.18 eV higher. (−1/−3) lies 2.25 eV above the valence-band top and 1.61 eV below the conduction-band bottom. It takes more than one electron at once (negative U), and there the charge −2 lies 0.20 eV higher.", "That puts (+3/+1) 2.05 eV, (+1/−1) 1.57 eV and (−1/−3) 1.47 eV below HSE06's conduction-band bottom.", "At a charge of −3, it has 6 O at 2.20 to 2.50 Å, where W had 6 O at 1.72 to 2.18 Å, and one O atom has moved 0.7 Å away from the defect's site. At a charge of −1, it has 6 O at 2.23 to 2.42 Å, where W had 6 O at 1.72 to 2.18 Å, and lies 0.5 Å off the site, and one O atom has moved 1.3 Å away from the defect's site, and two O have formed a bond of 1.41 Å. At a charge of +1, it has 6 O at 2.29 to 2.62 Å, where W had 6 O at 1.72 to 2.18 Å, and lies 0.7 Å off the site, and one O atom has moved 2.7 Å off its site, and two O have formed a bond of 1.38 Å. At a charge of +3, it has 5 O at 2.20 to 2.38 Å, where W had 6 O at 1.72 to 2.18 Å (of which 1 O is now 2.69 Å away), and lies 0.4 Å off the site, and one O atom has moved 2.1 Å off its site, and two O have formed a bond of 1.38 Å.", "The defect's own relaxation in DD-RSH-CAM gained 0.59 eV at +3, 0.39 eV at +2, 1.41 eV at +1, 0.46 eV at 0, 0.40 eV at −1, 0.23 eV at −2 and 0.26 eV at −3.", "Its luminescence isn't settled, since its levels aren't, so these numbers are only for information. The atoms then rearrange, by 12.4 amu^½ Å in mass-weighted distance, and give 3.40 eV to phonons, which is more than that, so it gives off no light. Of that relaxation, 0.42 eV is the correction for the cell's size, mostly for the ions' polarisation beyond it. The motion and its forces are only those within the cell. An atom moves by 1.5 Å or more, even to the nearest copy of the final structure. By the forces that set off that motion, the phonons' mean energy is 26 meV, and so the Huang–Rhys factor is 132. The two states' parabolas cross 0.15 eV up, which is the classical barrier to capture without light. Any error in DD-RSH-CAM's gap passes into these energies. That isn't among the levels above, since the state at a charge of +2 misses being stable by 0.09 eV where it comes nearest. In that state, with one unpaired electron and 93% of the atoms' spin on two O, it has 6 O at 2.22 to 2.65 Å, where W had 6 O at 1.72 to 2.18 Å, and lies 0.3 Å off the site, and 2 O atoms have moved 1.1 Å away from the defect's site, and two O have formed a bond of 1.28 Å.", "At a charge of +3, +2, +1 and −1 at least one starting structure didn't settle, or moved atoms too far out for this cell, and is left out. Where La has a partly filled d or f shell, its levels are less sure, since its starting structures and spins come from semilocal functionals, and a hybrid too can misplace such a shell.", "These further numbers aren't settled. Another state at a charge of +2 isn't counted, since a rearrangement reached the far half of the cell before the hybrid's own relaxation."]}, "run_times": ["HSE06 single point, with a search for lower states, in our DFT code, 2 runs (64 atoms): 324 to 390 s each on 8 vCPUs (AMD EPYC).", "HSE06 relaxation, with a search for lower states, in our DFT code, 9 runs (64 atoms): 168 to 1,473 s each on 8 vCPUs (AMD EPYC, Intel Xeon).", "HSE06 band edges of the host in our DFT code (16 atoms): 20 s on 16 vCPUs (AMD EPYC).", "HSE06 relaxation of the host's own cell in our DFT code (16 atoms): 77 s on 8 vCPUs (AMD EPYC).", "HSE06 band edges of the host in our DFT code (16 atoms): 58 s on 8 vCPUs (Intel Xeon).", "DD-RSH-CAM single point, with a search for lower states, in our DFT code, 2 runs (64 atoms): 320 to 540 s each on 8 vCPUs (AMD EPYC).", "DD-RSH-CAM relaxation, with a search for lower states, in our DFT code, 9 runs (64 atoms): 377 to 2,171 s each on 8 vCPUs (AMD EPYC, Intel Xeon).", "DD-RSH-CAM band edges of the host in our DFT code (16 atoms): 30 s on 16 vCPUs (AMD EPYC).", "DD-RSH-CAM relaxation of the host's own cell in our DFT code (16 atoms): 395 s on 8 vCPUs (Intel Xeon).", "DD-RSH-CAM band edges of the host in our DFT code (16 atoms): 154 s on 8 vCPUs (Intel Xeon)."]}